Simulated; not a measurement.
{"formula": "FeCu3", "space_group": "R-3m", "property": "electric field gradients and quadrupole couplings", "method": {"name": "r²SCAN", "program": "dft", "known_error": "In our tests on 74 crystals, none a known magnet or with a U, 83 quadrupole couplings lay typically 10% from the measured ones, but small ones can be far off, and in four salts with nearly degenerate d orbitals Fe's Mössbauer splittings were mostly 1.6 to 3 times too large."}, "notes": ["The gradients are for atoms at rest. Vzz is the tensor's principal value of largest size. A coupling is the size of eQVzz/h, for the isotope's tabulated quadrupole moment Q (Stone, IAEA, INDC(NDS)-0833, 2021). A site's number counts its element's sites in the structure's order.", "The gradients are those of the magnetic state, whose order, uneven filling of the orbitals or slight distortion can give a site a gradient or an asymmetry that the structure's symmetry forbids. Where it makes a site's atoms differ, the largest is given. An NQR line leaves out the hyperfine field of that order, which would split it.", "The remaining notes are on the crystal's structure and ground state.", "r²SCAN puts the magnetic metals Cr, Fe and Co too low in energy beside many of their compounds, so one that has been made can seem unstable, most of all where that element is among its competing phases.", "r²SCAN can give a metal moments that are too large, or that the real one lacks, and can choose the wrong order."], "caution": "Some of these results are doubtful; see the notes after them.", "structure": {"cell": {"a": 2.531, "c": 25.144}, "sites": [["Fe", "3a", 0, 0, 0], ["Cu", "3b", 0, 0, 0.5], ["Cu", "6c", 0, 0, 0.249]], "relaxed_in": "r²SCAN", "starting_structure": "a calculated one from the Alexandria database"}, "values": {"sites": {"Fe": {"Vzz_1e21_V_per_m2": 5.44, "asymmetry": 0.0}, "Cu1": {"Vzz_1e21_V_per_m2": 0.49, "asymmetry": 0.0, "Vzz_axis": "along c", "isotope": "63Cu", "quadrupole_coupling_size_MHz": 2.63, "highest_NQR_line_MHz": 1.32}, "Cu2": {"Vzz_1e21_V_per_m2": -0.02}}}, "ground_state": {"method": "r²SCAN", "program": "dft", "energy_above_hull_meV_per_atom": 87, "magnetic_order": "ferromagnetic"}, "notes_on_the_results": {"notes": ["At Cu1, a coarser mesh of k-points changes the gradient by 10%.", "At Cu2, a coarser mesh of k-points changes the gradient by 186%.", "By Löwdin's projections, Cu1's d orbitals hold 9.80 electrons, and dxy + dx²−y² − (dxz + dyz)/2 − dz² is 0.00, with z along the axis of Vzz; Cu2's d orbitals hold 9.77 electrons, and dxy + dx²−y² − (dxz + dyz)/2 − dz² is +0.02, with z along the axis of Vzz. These counts move charge from anions to cations, so they compare only between sites with like neighbours, and to about 0.03 electron. A positive imbalance makes Vzz more positive, but uneven p orbitals, which aren't counted, often outweigh it.", "At Fe, a coarser mesh of k-points may change the gradient by up to a quarter, or by 0.04 × 10²¹ V/m² where it is small.", "At Cu2 the asymmetry comes out as 0.00, with Vzz along c, and 63Cu's coupling and highest NQR line as 0.086 and 0.043 MHz. Only Vzz is given as a value, and it shows only that the gradient is near zero, since in a metal so small a one may be mostly the k-mesh's noise."]}, "run_times": {"this_property": ["r²SCAN single point with electric field gradients, 2 runs (4 atoms, spin-polarised): 91 s (8,192 k-points) and 2.8 min (21,296 k-points) on 16 vCPUs (Intel Xeon).", "r²SCAN single point (4 atoms, 5,400 k-points, spin-polarised): 54 s on 16 vCPUs (Intel Xeon).", "Together these used 84 vCPU-minutes."]}}